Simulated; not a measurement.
{"formula": "K4As2O5", "space_group": "Cm", "property": "Bader charges", "method": {"name": "r²SCAN, with Bader's analysis of the density", "program": "our DFT code", "known_error": "In our tests on over 100 crystals, our DFT code's and VASP's mean charges of an element differed by 0.01 e in the median, and by about 0.3 e at most, in perchlorates, where our DFT code's match a calculation with all the electrons."}, "notes": ["Sites are numbered by element in the order of the structure's list, and are given only where an element's atoms differ by 0.05 e or more.", "A Bader charge is not an oxidation state: in a salt it's usually smaller, and in an alloy it also counts how the atoms share the space.", "Our own script averages the atoms' charges, and gives any maximum of the density on a bond between two like atoms of a non-metal or metalloid to those atoms.", "The remaining notes are on the crystal's structure and ground state.", "The gap in r²SCAN is typically 20 to 30% too narrow, by our tests."], "caution": "The crystal's structure or ground state is in some doubt; see the notes after the results.", "values": {"mean_charges_e": {"K": 0.85, "As": 1.61, "O": -1.32}, "charges_of_unlike_sites_e": {"O1": -1.28, "O2": -1.34, "O3": -1.33}, "mean_basin_volumes_Å3": {"K": 20.2, "As": 21.8, "O": 17.6}}, "structure": {"cell": {"a": 9.324, "b": 6.254, "c": 7.38, "beta": 99.43}, "sites": [["K", "2a", 0, 0, 0], ["K", "2a", 0.0097, 0, 0.508], ["K", "2a", 0.3332, 0, 0.3473], ["K", "2a", 0.6633, 0, 0.641], ["As", "2a", 0.3703, 0, 0.8386], ["As", "2a", 0.6636, 0, 0.1904], ["O", "2a", 0.5651, 0, 0.9549], ["O", "4b", 0.0885, 0.2827, 0.2866], ["O", "4b", 0.3835, 0.2161, 0.6962]], "relaxed_in": "r²SCAN", "starting_structure": "a calculated one from the Open Quantum Materials Database"}, "ground_state": {"method": "r²SCAN", "program": "our DFT code", "energy_above_hull_meV_per_atom": 26, "magnetic_order": "none"}, "notes_on_the_results": {"notes": ["The remaining notes are on the crystal's structure and ground state.", "Learned potentials relaxed some other structures of this formula and put them higher, and DFT didn't calculate them, so one may still be lower."]}, "run_times": {"this_property": ["Our DFT code, r²SCAN single point with Bader charges (11 atoms, 192 k-points): 29 s on 4 vCPUs (Intel Xeon)."]}}